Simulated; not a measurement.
{"formula": "LaCu2In4", "space_group": "Pnma", "property": "relaxed structure and formation energy", "method": {"name": "r²SCAN", "program": "dft", "known_error": "On alloys and other crystals with few anions or none in our tests, it missed measured formation enthalpies by 0.05 eV per atom and volumes by 1.5% on average. Its competing phases and elements may have used any of our builds. Put on one zero, their energies agreed within 0.13 meV per atom in nine of ten, but about one magnetic run in fifty ended in another state."}, "notes": ["A learned potential took the relaxation's first steps, and DFT finished it. No distortion of lower symmetry was looked for, except any that an order of spins or orbitals brings, so the crystal may be unstable against one.", "The hull is built from a list of measured and predicted phases of these elements, in the same method. Most of those were relaxed by a learned potential and then loosely by DFT, which in a few left the potential's cell as it was.", "In our tests the cohesive energies of 22 transition metals missed by 0.4 eV per atom on average, and a compound carries its elements' errors in proportion.", "The states at the Fermi level are averaged over about 0.1 eV.", "A label such as Cu1 counts that element's sites, in the structure's order.", "The formation energy is relative to double hcp La, fcc Cu and tetragonal In.", "Our list of phases has no other structure of this formula, so none was compared."], "values": {"formation_energy_eV_per_atom": -0.335, "energy_above_hull_meV_per_atom": 31, "cohesive_energy_eV_per_atom": 3.38, "band_gap_eV": 0.0, "states_at_fermi_level_per_eV_per_atom": 0.31, "unenhanced_sommerfeld_coefficient_mJ_per_K2_per_mol_of_atoms": 0.73, "density_g_per_cm3": 7.96, "volume_Å3_per_atom": 21.61, "magnetic_order": "none", "dimensions_of_bonding": 3, "is_polar": false, "nearest_neighbours_Å": {"Cu–In": 2.67, "La–In": 3.27}, "neighbours": {"La": "11 In at 3.27 to 3.81 Å and 6 Cu at 3.36 to 3.77 Å", "Cu1": "7 In at 2.67 to 2.84 Å and 2 La at 3.51 Å", "Cu2": "7 In at 2.70 to 3.06 Å and 3 La (2 at 3.36 and 1 at 3.65 Å)", "In1": "4 Cu (1 at 2.67, 1 at 2.74 and 2 at 3.06 Å), 9 In at 3.05 to 3.58 Å and 2 La at 3.70 and 3.81 Å", "In2": "3 Cu (1 at 2.67 and 2 at 2.74 Å), 4 In (1 at 2.91, 1 at 3.07 and 2 at 3.27 Å) and 3 La (2 at 3.28 and 1 at 3.41 Å)", "In3": "4 Cu (1 at 2.72, 1 at 2.73 and 2 at 2.84 Å), 5 In (1 at 2.91, 2 at 3.27 and 2 at 3.35 Å) and 3 La (2 at 3.30 and 1 at 3.56 Å)", "In4": "3 Cu (2 at 2.70 and 1 at 2.94 Å), 4 In (1 at 3.05, 1 at 3.07 and 2 at 3.36 Å) and 3 La (2 at 3.27 and 1 at 3.30 Å)"}, "lowest_mixture_of_other_formulas": [{"formula": "LaCuIn3", "space_group": "I4mm", "share_of_atoms": 0.714, "formation_energy_eV_per_atom": -0.489, "structure_is_by_analogy": true}, {"formula": "CuIn", "space_group": "P6/mmm", "share_of_atoms": 0.286, "formation_energy_eV_per_atom": -0.061, "structure_is_from": "Alexandria"}], "energy_above_that_mixture_meV_per_atom": 31}, "structure": {"cell": {"a": 18.249, "b": 4.64, "c": 7.145}, "sites": [["La", "4c", 0.1367, 0.25, 0.0111], ["Cu", "4c", 0.2191, 0.25, 0.5268], ["Cu", "4c", 0.462, 0.25, 0.7388], ["In", "4c", 0.073, 0.25, 0.5033], ["In", "4c", 0.3044, 0.25, 0.2228], ["In", "4c", 0.3163, 0.25, 0.8173], ["In", "4c", 0.4674, 0.25, 0.3282]], "relaxed_in": "r²SCAN", "before_relaxation": {"source": "a calculated one from the Alexandria database", "space_group": "Pnma", "cell": {"a": 18.451, "b": 4.663, "c": 7.231}, "sites": [["La", "4c", 0.1381, 0.25, 0.0139], ["Cu", "4c", 0.2202, 0.25, 0.5296], ["Cu", "4c", 0.4612, 0.25, 0.741], ["In", "4c", 0.0736, 0.25, 0.5038], ["In", "4c", 0.3058, 0.25, 0.2256], ["In", "4c", 0.3166, 0.25, 0.819], ["In", "4c", 0.4679, 0.25, 0.334]]}}, "notes_on_the_results": {"notes": ["No lower state came from starting with parallel or opposed spins."]}, "run_times": {"relaxation_and_ground_state": ["The learned potential PET-MAD, first guess at the structure, which DFT may not use (28 atoms): 17 s on 4 vCPUs (AMD EPYC).", "r²SCAN single point (28 atoms, 16 k-points, spin-polarised): 63 s on 4 vCPUs (Intel Xeon).", "r²SCAN single point, 10 runs: from 10 s (28 atoms, 64 k-points, spin-polarised, light settings) to 78 s (56 atoms, 32 k-points, spin-polarised, light settings) on 16 vCPUs, summing to 5.6 min.", "r²SCAN relaxation (28 atoms, 60 k-points, 7 steps): 1.8 min on 16 vCPUs (Intel Xeon).", "r²SCAN single point with band energies (28 atoms, 84 k-points, bands at 108 k-points): 29 s on 16 vCPUs (AMD EPYC).", "Together these used 2.2 vCPU-hours."]}}